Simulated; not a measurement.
{"formula": "Ba3GeO5", "space_group": "R3m", "property": "infrared spectrum", "method": {"name": "r²SCAN, from the harmonic vibrations at Γ and the Born charges", "program": "dft", "known_error": "In our tests of r²SCAN on 200 measured infrared and Raman lines of 41 crystals, half of the frequencies were within 1.6% and nine in ten within 7%, soft ones worst, but no intensity was compared with a measurement."}, "notes": ["By symmetry, the optical modes are 20A1 + 26E, seen in both Raman and infrared spectra; and 6A2, seen in neither.", "Only a few kinds of bond are examined in naming a mode's motion, so it may also stretch others.", "The lines are at their harmonic, transverse frequencies, and a negative one is imaginary. Stability away from Γ wasn't calculated. Intensities are areas, averaged over directions and for a mole of the formula as it's written. A relative one has the largest as 100, and is null where symmetry forbids the line. Brackets give the direction of the field that is absorbed. Only the main shares of the kinetic energy are given.", "The remaining notes are on the crystal's structure and ground state.", "The gap in r²SCAN is typically 20 to 30% too narrow, by our tests."], "caution": "Some of these results are doubtful; see the notes after them.", "structure": {"cell": {"a": 7.975, "c": 28.396}, "sites": [["Ba", "9b", 0.1567, 0.8433, 0], ["Ba", "9b", 0.1659, 0.8341, 0.7772], ["Ba", "9b", 0.1767, 0.8233, 0.5548], ["Ge", "3a", 0, 0, 0.2215], ["Ge", "3a", 0, 0, 0.4404], ["Ge", "3a", 0, 0, 0.6611], ["O", "3a", 0, 0, 0.0562], ["O", "3a", 0, 0, 0.1595], ["O", "3a", 0, 0, 0.3779], ["O", "3a", 0, 0, 0.5987], ["O", "3a", 0, 0, 0.8291], ["O", "3a", 0, 0, 0.9431], ["O", "9b", 0.1204, 0.8796, 0.6822], ["O", "9b", 0.1209, 0.8791, 0.4611], ["O", "9b", 0.2121, 0.7879, 0.9079]], "relaxed_in": "r²SCAN", "starting_structure": "a calculated one from the Alexandria database"}, "values": {"infrared_active_lines": 46, "strongest_line_cm-1": 698, "its_intensity_km_per_mol": 910, "total_intensity_km_per_mol": 5532, "highest_polar_longitudinal_frequency_cm-1": 748, "lines": [{"frequency_cm-1": -20, "symmetry": "A2", "relative_intensity": null, "raman_active": false, "kinetic_energy": "Ba 73%, O 27%"}, {"frequency_cm-1": -18, "symmetry": "E (⊥ c)", "relative_intensity": 0, "raman_active": true, "kinetic_energy": "Ba 78%, O 21%"}, {"frequency_cm-1": 20, "symmetry": "A2", "relative_intensity": null, "raman_active": false, "kinetic_energy": "Ba 79%, O 21%"}, {"frequency_cm-1": 50, "symmetry": "E (⊥ c)", "relative_intensity": 0, "raman_active": true, "kinetic_energy": "Ba 83%"}, {"frequency_cm-1": 60, "symmetry": "A2", "relative_intensity": null, "raman_active": false, "kinetic_energy": "Ba 76%, O 24%"}, {"frequency_cm-1": 67, "symmetry": "E (⊥ c)", "relative_intensity": 0, "raman_active": true, "kinetic_energy": "Ba 92%"}, {"frequency_cm-1": 76, "symmetry": "E (⊥ c)", "relative_intensity": 0, "raman_active": true, "kinetic_energy": "Ba 88%"}, {"frequency_cm-1": 85, "symmetry": "E (⊥ c)", "relative_intensity": 0, "raman_active": true, "kinetic_energy": "Ba 88%"}, {"frequency_cm-1": 99, "symmetry": "E (⊥ c)", "relative_intensity": 0, "raman_active": true, "kinetic_energy": "Ba 72%, Ge 17%"}, {"frequency_cm-1": 100, "symmetry": "A1 (∥ c)", "relative_intensity": 1, "raman_active": true, "kinetic_energy": "Ba 55%, Ge 25%, O 20%"}, {"frequency_cm-1": 107, "symmetry": "E (⊥ c)", "relative_intensity": 0, "raman_active": true, "kinetic_energy": "Ba 72%, Ge 18%"}, {"frequency_cm-1": 109, "symmetry": "A1 (∥ c)", "relative_intensity": 0, "raman_active": true, "kinetic_energy": "Ba 37%, Ge 35%, O 28%", "motion": "shifts GeO₄ groups"}, {"frequency_cm-1": 110, "symmetry": "E (⊥ c)", "relative_intensity": 10, "raman_active": true, "kinetic_energy": "Ba 92%"}, {"frequency_cm-1": 120, "symmetry": "A1 (∥ c)", "relative_intensity": 29, "raman_active": true, "kinetic_energy": "Ba 47%, Ge 29%, O 24%"}, {"frequency_cm-1": 125, "symmetry": "A1 (∥ c)", "relative_intensity": 1, "raman_active": true, "kinetic_energy": "Ba 74%"}, {"frequency_cm-1": 135, "symmetry": "A1 (∥ c)", "relative_intensity": 0, "raman_active": true, "kinetic_energy": "Ba 59%, Ge 23%, O 17%"}, {"frequency_cm-1": 142, "symmetry": "A2", "relative_intensity": null, "raman_active": false, "kinetic_energy": "O 71%, Ba 29%", "motion": "turns GeO₄ groups"}, {"frequency_cm-1": 143, "symmetry": "A1 (∥ c)", "relative_intensity": 6, "raman_active": true, "kinetic_energy": "Ba 66%, Ge 18%, O 15%"}, {"frequency_cm-1": 145, "symmetry": "E (⊥ c)", "relative_intensity": 44, "raman_active": true, "kinetic_energy": "O 70%, Ba 20%", "motion": "turns GeO₄ groups"}, {"frequency_cm-1": 149, "symmetry": "E (⊥ c)", "relative_intensity": 22, "raman_active": true, "kinetic_energy": "O 44%, Ba 36%, Ge 20%"}, {"frequency_cm-1": 152, "symmetry": "E (⊥ c)", "relative_intensity": 0, "raman_active": true, "kinetic_energy": "O 71%, Ba 22%", "motion": "turns GeO₄ groups"}, {"frequency_cm-1": 158, "symmetry": "E (⊥ c)", "relative_intensity": 1, "raman_active": true, "kinetic_energy": "O 37%, Ba 32%, Ge 31%", "motion": "shifts GeO₄ groups"}, {"frequency_cm-1": 160, "symmetry": "A1 (∥ c)", "relative_intensity": 3, "raman_active": true, "kinetic_energy": "Ba 96%"}, {"frequency_cm-1": 161, "symmetry": "A2", "relative_intensity": null, "raman_active": false, "kinetic_energy": "O 78%, Ba 22%", "motion": "turns GeO₄ groups"}, {"frequency_cm-1": 164, "symmetry": "E (⊥ c)", "relative_intensity": 12, "raman_active": true, "kinetic_energy": "O 56%, Ba 24%, Ge 20%"}, {"frequency_cm-1": 166, "symmetry": "A1 (∥ c)", "relative_intensity": 2, "raman_active": true, "kinetic_energy": "Ba 81%"}, {"frequency_cm-1": 171, "symmetry": "E (⊥ c)", "relative_intensity": 2, "raman_active": true, "kinetic_energy": "O 69%, Ba 21%", "motion": "turns GeO₄ groups"}, {"frequency_cm-1": 173, "symmetry": "A2", "relative_intensity": null, "raman_active": false, "kinetic_energy": "O 80%, Ba 20%", "motion": "turns GeO₄ groups"}, {"frequency_cm-1": 216, "symmetry": "A1 (∥ c)", "relative_intensity": 49, "raman_active": true, "kinetic_energy": "O 92%"}, {"frequency_cm-1": 222, "symmetry": "E (⊥ c)", "relative_intensity": 32, "raman_active": true, "kinetic_energy": "O 95%"}, {"frequency_cm-1": 267, "symmetry": "E (⊥ c)", "relative_intensity": 11, "raman_active": true, "kinetic_energy": "O 99%"}, {"frequency_cm-1": 276, "symmetry": "E (⊥ c)", "relative_intensity": 37, "raman_active": true, "kinetic_energy": "O 98%"}, {"frequency_cm-1": 304, "symmetry": "E (⊥ c)", "relative_intensity": 8, "raman_active": true, "kinetic_energy": "O 96%", "motion": "bends GeO₄ groups"}, {"frequency_cm-1": 308, "symmetry": "A1 (∥ c)", "relative_intensity": 1, "raman_active": true, "kinetic_energy": "O 91%"}, {"frequency_cm-1": 313, "symmetry": "E (⊥ c)", "relative_intensity": 6, "raman_active": true, "kinetic_energy": "O 95%", "motion": "bends GeO₄ groups"}, {"frequency_cm-1": 335, "symmetry": "A1 (∥ c)", "relative_intensity": 0, "raman_active": true, "kinetic_energy": "O 86%"}, {"frequency_cm-1": 348, "symmetry": "E (⊥ c)", "relative_intensity": 76, "raman_active": true, "kinetic_energy": "O 81%, Ge 19%", "motion": "bends GeO₄ groups"}, {"frequency_cm-1": 348, "symmetry": "A1 (∥ c)", "relative_intensity": 33, "raman_active": true, "kinetic_energy": "O 72%, Ge 28%", "motion": "bends GeO₄ groups"}, {"frequency_cm-1": 355, "symmetry": "E (⊥ c)", "relative_intensity": 4, "raman_active": true, "kinetic_energy": "O 92%", "motion": "bends GeO₄ groups"}, {"frequency_cm-1": 380, "symmetry": "E (⊥ c)", "relative_intensity": 3, "raman_active": true, "kinetic_energy": "O 79%, Ge 21%", "motion": "bends GeO₄ groups"}, {"frequency_cm-1": 382, "symmetry": "E (⊥ c)", "relative_intensity": 0, "raman_active": true, "kinetic_energy": "O 79%, Ge 20%", "motion": "bends GeO₄ groups"}, {"frequency_cm-1": 387, "symmetry": "A1 (∥ c)", "relative_intensity": 0, "raman_active": true, "kinetic_energy": "O 83%, Ge 15%", "motion": "bends GeO₄ groups"}, {"frequency_cm-1": 395, "symmetry": "A1 (∥ c)", "relative_intensity": 0, "raman_active": true, "kinetic_energy": "O 88%", "motion": "bends GeO₄ groups"}, {"frequency_cm-1": 668, "symmetry": "A1 (∥ c)", "relative_intensity": 53, "raman_active": true, "kinetic_energy": "O 81%, Ge 19%", "motion": "stretches Ge–O antisymmetrically"}, {"frequency_cm-1": 681, "symmetry": "E (⊥ c)", "relative_intensity": 46, "raman_active": true, "kinetic_energy": "O 82%, Ge 18%", "motion": "stretches Ge–O antisymmetrically"}, {"frequency_cm-1": 686, "symmetry": "A1 (∥ c)", "relative_intensity": 0, "raman_active": true, "kinetic_energy": "O 81%, Ge 19%", "motion": "stretches Ge–O antisymmetrically"}, {"frequency_cm-1": 690, "symmetry": "E (⊥ c)", "relative_intensity": 1, "raman_active": true, "kinetic_energy": "O 82%, Ge 18%", "motion": "stretches Ge–O antisymmetrically"}, {"frequency_cm-1": 698, "symmetry": "E (⊥ c)", "relative_intensity": 100, "raman_active": true, "kinetic_energy": "O 82%, Ge 18%", "motion": "stretches Ge–O antisymmetrically"}, {"frequency_cm-1": 714, "symmetry": "A1 (∥ c)", "relative_intensity": 9, "raman_active": true, "kinetic_energy": "O 83%, Ge 17%", "motion": "stretches Ge–O antisymmetrically"}, {"frequency_cm-1": 728, "symmetry": "A1 (∥ c)", "relative_intensity": 0, "raman_active": true, "kinetic_energy": "O 100%", "motion": "stretches Ge–O symmetrically"}, {"frequency_cm-1": 738, "symmetry": "A1 (∥ c)", "relative_intensity": 0, "raman_active": true, "kinetic_energy": "O 99%", "motion": "stretches Ge–O symmetrically"}, {"frequency_cm-1": 747, "symmetry": "A1 (∥ c)", "relative_intensity": 0, "raman_active": true, "kinetic_energy": "O 99%", "motion": "stretches Ge–O symmetrically"}]}, "ground_state": {"method": "r²SCAN", "program": "dft", "energy_above_hull_meV_per_atom": 51, "magnetic_order": "none"}, "notes_on_the_results": {"notes": ["The Born charges, as means over directions and each element's atoms, are 2.62 for Ba, 3.16 for Ge and −2.21 for O. A line's dipole needn't follow from the mean Born charges, since their principal values run from −2.98 to −1.61 for O.", "The lowest vibration at Γ, at 20i cm⁻¹, is too near zero to tell whether the crystal would distort.", "The remaining notes are on the crystal's structure and ground state.", "The crystal lies 51 meV per atom above another structure of this formula, one from the Materials Project in space group P4/ncc."]}, "run_times": {"this_property": ["r²SCAN DFPT Γ-point phonons, permittivity and Born charges with their ground state (27 atoms, 25 k-points, further k-points of its own for the field's response): 1.9 min on 16 vCPUs (AMD EPYC)."]}}